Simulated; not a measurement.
{"formula": "CsTmBeSe3", "space_group": "P2_1/m", "property": "refractive index and optical absorption", "method": {"name": "r²SCAN+rVV10 by independent particles, moved to HSE06's gap, without excitons, local fields, phonons or spin–orbit coupling", "program": "our DFT code", "known_error": "We have no test with 4f electrons held in the core, and in our tests on 54 other crystals with direct gaps over 1.2 eV, it missed the refractive index measured below the gap by 3% on average."}, "notes": ["The 4f electrons of Tm are held in the core, so every transition from or to them is missing, and the real crystal can absorb light below these onsets.", "The onsets share the error of HSE06's gap. In our tests on six semiconductors with 4f electrons in the core, HSE06's gap was narrower than the measured one, mostly an edge of absorption, by 0.35 eV on average and by up to 0.6.", "The remaining notes are on the crystal's structure and ground state.", "Tm is calculated as trivalent, with its 4f electrons held in the core, so their moment and levels are left out. Its PAW file is pslibrary's, regenerated with an added f projector that was set by agreement with VASP.", "Tm's empty 4f level may really lie below the conduction band, and narrow the gap.", "The gap in r²SCAN+rVV10 is usually too narrow, unless a real 4f level lies inside it."], "values": {"refractive_index_at_long_wavelengths": 2.21, "electronic_permittivity": 4.9, "refractive_index_at_589_nm": 2.32, "refractive_index_at_589_nm_by_polarisation": {"at 28° from c": 2.24, "at 51° from a": 2.35, "along b": 2.38}, "birefringence_at_long_wavelengths": 0.098, "birefringence_at_589_nm": 0.134, "abbe_number": 14, "onset_of_direct_absorption_at_1_per_μm_eV": 3.23, "onset_above_band_gap_eV": 0.34, "onset_of_direct_absorption_at_10_per_μm_eV": 4.07, "direct_absorption_at_589_nm_per_μm": 0, "efficiency_of_an_ideal_solar_cell_0.5_μm_thick_by_direct_absorption_percent": 2.4}, "structure": {"cell": {"a": 9.733, "b": 3.969, "c": 9.712, "beta": 113.07}, "sites": [["Cs", "2e", 0.2173, 0.25, 0.2471], ["Tm", "2e", 0.6698, 0.25, 0.1406], ["Be", "2e", 0.077, 0.25, 0.608], ["Se", "2e", 0.1223, 0.25, 0.8483], ["Se", "2e", 0.5191, 0.25, 0.8323], ["Se", "2e", 0.8313, 0.25, 0.4607]], "relaxed_in": "r²SCAN+rVV10", "starting_structure": "a calculated one from the Alexandria database"}, "ground_state": {"method": "r²SCAN+rVV10", "program": "our DFT code", "energy_above_hull_meV_per_atom": 26, "magnetic_order_without_4f_moments": "none"}, "notes_on_the_results": {"notes": ["Every transition is moved up by 0.44 eV, which makes the least direct gap 2.89 eV, as in HSE06. That is also its band gap.", "The transition across r²SCAN+rVV10's least direct gap, at Γ, is forbidden or nearly so: its Kane energy 2|p|²/m is under 0.01 eV. The first transition at that point whose mean Kane energy is 1 eV or more lies 0.33 eV higher.", "Direct absorption that is under 1 per μm, but can still matter in a thick piece, begins at the least direct gap of 2.89 eV.", "Some polarisation reaches 1 per μm at 3.20 eV, and at 4.01 eV all of them do, a spread of 0.81 eV. The first polarisation lies along b and the last perpendicular to the ab plane, 90° apart.", "Up to 10 eV, the mean ε₂, smoothed by 0.1 eV, has peaks of 6.2 at 4.4 eV and 9.1 at 7.2 eV.", "Sunlight (AM1.5G) offers 2.5 mA/cm² above the band gap of 2.89 eV, of which a film 500 nm thick on a mirror, with no reflection at its front, absorbs 1.0. With only the radiative loss of a perfect absorber with that gap, a film's efficiency would be 2.4%."]}, "run_times": {"this_property": ["Our DFT code, HSE06 single point with band energies (12 atoms, 48 k-points, bands at 5 k-points): 3.6 min on 16 vCPUs (AMD EPYC).", "Our DFT code, r²SCAN+rVV10 single point with independent-particle optics (12 atoms, 63 k-points, 142 bands, k·p interpolation between the k-points): 43 s on 4 vCPUs (AMD EPYC).", "Our DFT code, r²SCAN+rVV10 single point with independent-particle optics (12 atoms, 63 k-points, 1 k-point for the optics, 33 empty bands): 21 s on 4 vCPUs (AMD EPYC).", "Together these used 62 vCPU-minutes."]}}